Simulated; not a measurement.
{"material": "amorphous SiO₂/largely crystalline HfO₂ with an oxide layer of 75% In and 25% Ca", "family": "dipole layers between amorphous silica and largely crystalline hafnia", "design": {"dopant": "Ca", "codopant": "In", "share": 75}, "added_cations_1e14_per_cm2": {"Ca": 1.81, "In": 5.44}, "method": "Learned potentials made this structure. NEP89 quenched the two films, and PET-MAD relaxed them, and then, with every mass set to 25 u, melted the middle of the stack at 5000 K, held it at 3200 K for 4.5 ps, cooled it to 1400 K in 9 ps and then to 100 K, and relaxed it. r²SCAN at 500 eV (PAW, Γ point, dipole correction) then relaxed it for up to 12 steps, towards 0.12 eV/Å. Atoms tagged 0 stayed where the potentials put them, and those tagged 2 moved as one body. The undoped stacks' and crystalline oxides' values were calculated beforehand in the DFT code, with the same PAW files. A threshold shift is the vacuum step of a blank, which is the same stack with a layer of HfO₂, less this stack's.", "check_against_measurements": "This method missed its check: for six elements, differences between mean shifts were 0.32 V off, where 0.25 was allowed and predicting no change gives 0.44. That supports a large change's direction, and not its size. The other quantities are unchecked. No measured shift was compared for Ca. No measured shift was compared for In.", "limits": "There is no silicon channel, gate metal or fixed charge, and the layer was put at the interface by hand. The potentials have no explicit long-range electrostatics. PET-MAD's energies favour large dipoles more than r²SCAN's do, so it probably exaggerates differences between layers. The slab's free faces can set its gap. The melt's height is fixed by an assumed volume for each oxide, which the added thickness mostly repeats.", "note": "This is one small glass. Its step scatters from glass to glass by 0.6 to 1.2 V, depending on the layer, so only the mean of many is a prediction. A state's shares are as the DFT code divides it among the atoms, and another division would give other shares.", "zero_of_the_shifts": "The blank only adds HfO₂ to HfO₂, which should shift nothing, yet its vacuum step lies 0.26 ± 0.05 V from that of the stack with no layer, for an unknown cause. So the zero of these shifts is unsure by about that much, and those from the blank were mostly more negative than the measured ones.", "threshold_shift_of_all_cells_V": {"mean": -0.485, "standard_error": 0.079, "cells": 127, "mean_from_the_stack_with_no_layer": -0.219}, "r2SCAN": {"vacuum_step_hafnia_less_silica_eV": -0.508, "slab_gap_eV": 3.306, "highest_filled_state_shares": {"O": 0.95, "Si": 0.0, "Hf": 0.05, "In": 0.0, "Ca": 0.0}, "lowest_empty_state_shares": {"O": 0.59, "Si": 0.05, "Hf": 0.05, "In": 0.29, "Ca": 0.02}, "threshold_shift_V": -0.875, "largest_force_left_eV_per_angstrom": 0.093, "dopants": {"Ca": {"effective_coordination_number": 4.58, "oxygen_bond_angstrom": 2.333, "share_of_its_oxygens_on_Si": 0.6, "share_of_its_oxygens_on_Hf": 0.5}, "In": {"effective_coordination_number": 4.91, "oxygen_bond_angstrom": 2.145, "share_of_its_oxygens_on_Si": 0.33, "share_of_its_oxygens_on_Hf": 0.67}}, "Si_O_Si_bridges": 43, "oxygens_on_one_Si": 10, "O_O_bonds": 0}, "structure_from_the_learned_potentials": {"cell_angstrom": [10.5, 10.5, 29.0], "elements": "O O O O O O O O Si O Si O O O Si O Si O O Si O Si O O Si Si Si O O O Si O O O Si O Si O O O Si O O O O O O O O Si Si Si Si O Si O O O O Si O O Si O Si O Si O O O Si Si Hf O O Hf Hf O O O O Hf O O O O O Hf O Hf O O O O Hf O O Hf O Hf O Hf O O O O O O Hf O O O O Hf Hf Hf O Hf O O Hf O O O Hf O Hf O O O Hf Hf O O Hf O Hf O O O Hf O Hf O O In O O O Ca In O In O In O Ca O O O In O In", "tags": "0010101011011011001010000001111001010101011010001010001011110011101010112121222212122121111211212112121222112222121121221121221221221121111212111111111111111111111", "positions_angstrom": [[5.346, 7.885, 5.563], [6.791, 5.822, 5.963], [9.775, 0.943, 9.561], [0.037, 2.566, 6.779], [5.588, 6.656, 12.327], [3.437, 4.273, 8.198], [9.883, 6.346, 12.559], [1.665, 0.792, 5.81], [6.793, 1.92, 14.377], [9.577, 8.641, 13.949], [1.586, 2.216, 6.573], [7.159, 4.878, 9.84], [1.702, 10.203, 9.978], [2.336, 8.826, 7.309], [8.143, 0.986, 9.502], [1.638, 2.514, 10.066], [7.77, 0.373, 6.411], [4.191, 5.452, 5.939], [8.307, 4.232, 12.107], [1.474, 7.513, 7.785], [4.919, 1.175, 11.909], [8.383, 5.905, 6.233], [7.542, 0.557, 8.007], [5.347, 9.317, 7.759], [9.937, 8.491, 6.023], [5.214, 8.133, 8.874], [2.143, 9.734, 5.948], [0.567, 4.077, 12.185], [7.933, 7.916, 12.0], [3.896, 8.551, 9.778], [0.793, 1.058, 10.39], [5.153, 6.782, 7.958], [8.458, 3.424, 8.098], [5.747, 3.691, 11.684], [2.932, 2.97, 9.012], [6.118, 3.355, 14.21], [5.375, 6.476, 6.361], [7.259, 1.087, 12.936], [8.534, 5.994, 7.858], [5.772, 9.332, 12.278], [9.028, 3.075, 6.6], [7.254, 0.018, 10.525], [9.731, 4.975, 10.074], [8.937, 9.77, 6.112], [2.182, 8.326, 11.85], [9.098, 7.178, 5.486], [3.725, 9.862, 5.507], [1.899, 6.135, 7.006], [0.45, 1.001, 11.93], [8.52, 4.809, 8.968], [6.349, 7.874, 11.636], [2.922, 4.879, 6.767], [5.168, 9.394, 6.13], [10.449, 7.977, 7.477], [8.749, 7.396, 13.292], [0.84, 8.941, 5.244], [6.333, 7.92, 10.011], [3.223, 3.316, 12.35], [7.789, 6.678, 14.375], [1.858, 3.789, 13.16], [6.382, 10.398, 5.697], [2.355, 1.893, 7.959], [2.328, 8.698, 10.282], [4.218, 2.642, 9.921], [6.346, 0.311, 11.835], [8.192, 1.866, 5.903], [4.452, 2.706, 11.513], [2.261, 3.598, 5.975], [1.605, 7.495, 9.396], [8.988, 4.465, 5.748], [9.779, 4.902, 11.714], [7.192, 3.733, 10.981], [4.063, 2.331, 23.331], [3.126, 0.498, 16.186], [2.774, 4.084, 23.701], [7.684, 9.482, 19.105], [1.397, 4.083, 22.231], [0.275, 9.334, 21.935], [8.055, 5.826, 21.741], [8.05, 9.328, 21.74], [6.673, 4.049, 20.085], [4.06, 9.331, 23.332], [3.246, 6.679, 17.248], [5.528, 5.832, 21.933], [5.214, 7.581, 23.752], [8.832, 2.548, 18.684], [2.801, 9.332, 21.749], [7.5, 5.799, 19.565], [4.911, 8.909, 15.934], [1.961, 2.188, 16.176], [10.182, 0.085, 15.848], [8.019, 7.58, 23.693], [7.029, 7.732, 20.071], [1.676, 2.265, 18.186], [1.397, 7.584, 22.233], [3.017, 9.441, 18.609], [2.769, 0.582, 23.703], [4.453, 9.011, 19.89], [4.606, 1.435, 18.968], [4.065, 5.831, 23.329], [1.668, 0.633, 20.166], [6.648, 4.083, 22.226], [9.619, 9.778, 19.021], [10.46, 7.584, 23.756], [5.216, 4.082, 23.754], [2.771, 7.584, 23.705], [8.169, 8.348, 17.075], [1.48, 4.065, 20.123], [9.308, 9.331, 23.324], [2.805, 5.835, 21.748], [0.278, 2.334, 21.935], [5.524, 9.334, 21.936], [6.281, 5.956, 17.971], [9.31, 2.332, 23.325], [9.936, 8.594, 16.103], [4.887, 4.602, 17.2], [5.211, 0.583, 23.756], [6.854, 2.251, 19.117], [8.018, 0.584, 23.689], [10.458, 0.582, 23.753], [2.976, 8.608, 16.662], [8.279, 1.998, 14.981], [8.021, 4.085, 23.702], [9.202, 5.289, 18.893], [6.641, 0.583, 22.224], [8.052, 2.34, 21.741], [1.022, 9.379, 19.346], [0.28, 5.834, 21.94], [10.462, 4.081, 23.755], [6.789, 0.477, 20.159], [1.395, 0.583, 22.231], [9.31, 5.83, 23.327], [1.195, 5.366, 17.98], [1.379, 7.551, 20.094], [6.644, 7.583, 22.223], [4.141, 7.174, 19.859], [2.584, 5.896, 19.444], [5.692, 9.193, 18.368], [3.818, 4.281, 18.977], [2.803, 2.329, 21.749], [0.034, 3.822, 18.561], [5.525, 2.334, 21.936], [2.967, 2.351, 19.64], [0.982, 8.677, 17.372], [0.381, 6.885, 15.33], [5.212, 0.446, 17.028], [6.049, 3.055, 17.421], [1.529, 2.629, 14.229], [2.449, 8.565, 14.746], [4.095, 9.99, 14.008], [6.344, 7.472, 16.465], [7.631, 2.374, 10.26], [1.392, 7.315, 13.445], [5.721, 0.895, 15.024], [6.21, 5.328, 13.774], [0.067, 3.13, 16.591], [9.699, 0.68, 13.612], [5.332, 5.823, 15.566], [2.123, 5.267, 13.874], [3.153, 3.79, 16.247], [9.042, 1.557, 16.818], [7.309, 0.615, 17.683], [1.809, 5.52, 16.034]]}, "structure_after_r2SCAN": {"cell_angstrom": [10.5, 10.5, 29.0], "elements": "O O O O O O O O Si O Si O O O Si O Si O O Si O Si O O Si Si Si O O O Si O O O Si O Si O O O Si O O O O O O O O Si Si Si Si O Si O O O O Si O O Si O Si O Si O O O Si Si Hf O O Hf Hf O O O O Hf O O O O O Hf O Hf O O O O Hf O O Hf O Hf O Hf O O O O O O Hf O O O O Hf Hf Hf O Hf O O Hf O O O Hf O Hf O O O Hf Hf O O Hf O Hf O O O Hf O Hf O O In O O O Ca In O In O In O Ca O O O In O In", "tags": "0010101011011011001010000001111001010101011010001010001011110011101010112121222212122121111211212112121222112222121121221121221221221121111212111111111111111111111", "positions_angstrom": [[5.346, 7.885, 5.563], [6.791, 5.822, 5.963], [9.878, 0.935, 9.41], [0.037, 2.566, 6.779], [5.823, 6.534, 12.262], [3.437, 4.273, 8.198], [10.104, 6.176, 12.433], [1.665, 0.792, 5.81], [7.093, 1.754, 14.337], [9.904, 8.38, 13.845], [1.586, 2.216, 6.573], [7.204, 4.828, 9.894], [1.768, 10.2, 9.929], [2.336, 8.826, 7.309], [8.249, 0.93, 9.455], [1.667, 2.524, 10.049], [7.77, 0.373, 6.411], [4.191, 5.452, 5.939], [8.447, 4.102, 12.079], [1.474, 7.513, 7.785], [5.11, 1.02, 11.733], [8.383, 5.905, 6.233], [7.542, 0.557, 8.007], [5.347, 9.317, 7.759], [9.937, 8.491, 6.023], [5.214, 8.133, 8.874], [2.143, 9.734, 5.948], [0.7, 3.889, 12.131], [8.158, 7.775, 11.886], [3.923, 8.539, 9.786], [0.838, 1.044, 10.308], [5.153, 6.782, 7.958], [8.458, 3.424, 8.098], [5.868, 3.538, 11.702], [2.932, 2.97, 9.012], [6.49, 3.237, 14.297], [5.375, 6.476, 6.361], [7.457, 1.019, 12.834], [8.534, 5.994, 7.858], [6.034, 9.221, 12.257], [9.028, 3.075, 6.6], [7.484, -0.107, 10.481], [9.794, 4.873, 10.016], [8.937, 9.77, 6.112], [2.196, 8.316, 11.822], [9.098, 7.178, 5.486], [3.725, 9.862, 5.507], [1.899, 6.135, 7.006], [0.428, 0.98, 11.82], [8.52, 4.809, 8.968], [6.557, 7.767, 11.572], [2.922, 4.879, 6.767], [5.168, 9.394, 6.13], [10.449, 7.977, 7.477], [8.993, 7.218, 13.162], [0.84, 8.941, 5.244], [6.387, 7.898, 9.96], [3.356, 3.095, 12.238], [8.064, 6.489, 14.245], [2.016, 3.561, 13.065], [6.382, 10.398, 5.697], [2.355, 1.893, 7.959], [2.354, 8.69, 10.266], [4.274, 2.584, 9.828], [6.555, 0.205, 11.766], [8.192, 1.866, 5.903], [4.596, 2.548, 11.404], [2.261, 3.598, 5.975], [1.627, 7.486, 9.386], [8.988, 4.465, 5.748], [9.931, 4.729, 11.649], [7.301, 3.628, 10.981], [4.645, 1.906, 23.181], [3.458, 0.164, 16.018], [3.356, 3.66, 23.551], [8.217, 9.054, 18.979], [1.979, 3.658, 22.081], [0.857, 8.909, 21.785], [8.637, 5.402, 21.591], [8.631, 8.904, 21.59], [7.205, 3.625, 19.951], [4.642, 8.906, 23.182], [3.638, 6.425, 17.188], [6.11, 5.408, 21.784], [5.796, 7.157, 23.602], [9.32, 2.152, 18.595], [3.383, 8.907, 21.599], [8.013, 5.371, 19.414], [5.312, 8.68, 15.825], [2.374, 1.894, 16.013], [10.542, -0.269, 15.713], [8.601, 7.155, 23.543], [7.59, 7.299, 19.926], [2.183, 1.901, 18.027], [1.978, 7.16, 22.083], [3.526, 9.072, 18.49], [3.35, 0.157, 23.553], [4.968, 8.623, 19.767], [5.1, 1.018, 18.825], [4.647, 5.406, 23.179], [2.209, 0.242, 20.016], [7.23, 3.658, 22.076], [10.134, 9.424, 18.885], [11.042, 7.159, 23.606], [5.798, 3.657, 23.604], [3.353, 7.16, 23.555], [8.601, 7.954, 17.038], [2.038, 3.654, 19.975], [9.89, 8.906, 23.174], [3.387, 5.41, 21.598], [0.86, 1.909, 21.785], [6.106, 8.909, 21.786], [6.773, 5.491, 17.83], [9.892, 1.908, 23.175], [10.321, 8.272, 16.042], [5.407, 4.141, 16.997], [5.793, 0.158, 23.606], [7.355, 1.827, 19.013], [8.6, 0.16, 23.539], [11.04, 0.158, 23.603], [3.38, 8.332, 16.535], [8.59, 1.682, 14.911], [8.603, 3.66, 23.552], [9.73, 4.901, 18.771], [7.223, 0.159, 22.074], [8.634, 1.916, 21.591], [1.528, 8.992, 19.234], [0.862, 5.41, 21.79], [11.044, 3.656, 23.605], [7.274, 0.037, 20.018], [1.977, 0.158, 22.081], [9.892, 5.406, 23.177], [1.706, 4.934, 17.826], [1.908, 7.143, 19.936], [7.226, 7.158, 22.073], [4.669, 6.791, 19.721], [3.115, 5.514, 19.262], [6.212, 8.729, 18.224], [4.342, 3.888, 18.75], [3.385, 1.905, 21.599], [0.534, 3.417, 18.448], [6.107, 1.909, 21.786], [3.465, 1.96, 19.482], [1.422, 8.383, 17.252], [0.74, 6.599, 15.272], [5.677, 0.104, 16.91], [6.567, 2.608, 17.282], [1.764, 2.38, 14.121], [2.875, 8.194, 14.613], [4.386, 9.768, 13.945], [6.653, 7.198, 16.541], [7.703, 2.287, 10.219], [1.615, 7.105, 13.373], [5.995, 0.721, 14.925], [6.463, 5.196, 13.706], [0.488, 2.748, 16.495], [9.91, 0.345, 13.545], [5.634, 5.619, 15.519], [2.366, 5.031, 13.741], [3.605, 3.469, 16.046], [9.461, 1.217, 16.702], [7.783, 0.199, 17.563], [2.292, 5.272, 15.896]]}, "run_times": ["melt and quench of 2 cells with the learned potential PET-MAD, 64 runs (163 atoms): 2,152 to 5,158 s each on 4 vCPUs (AMD EPYC, Intel Xeon).", "r²SCAN relaxation, 127 runs (163 atoms): 127 to 1,056 s each on 16 vCPUs (AMD EPYC, Intel Xeon).", "HSE06 single point, 4 runs (163 atoms): 449 to 488 s each on 16 vCPUs (AMD EPYC)."]}